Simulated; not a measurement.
{"formula": "MoMn2P12", "space_group": "C2/c", "property": "effective masses", "method": {"name": "r²SCAN without spin–orbit coupling or phonons, as the bare bands' conductivity masses, averaged over each edge's carriers at 300 K", "program": "The DFT code and BoltzTraP2 26.3.1"}, "notes": ["A carrier's mass is the harmonic mean over directions.", "The distance to the next band is the least at one k-point, among the states within 0.1 eV of the edge.", "Coordinates of k are in the reciprocal axes of the conventional cell."], "caution": "Some of these results are doubtful; see the notes after them.", "structure": {"cell": {"a": 15.977, "b": 5.72, "c": 10.572, "beta": 115.95}, "sites": [["Mo", "4e", 0, 0.1952, 0.25], ["Mn", "8f", 0.1806, 0.3093, 0.0458], ["P", "8f", 0.0332, 0.4548, 0.9266], ["P", "8f", 0.0616, 0.1399, 0.6668], ["P", "8f", 0.1165, 0.0518, 0.5046], ["P", "8f", 0.1532, 0.325, 0.241], ["P", "8f", 0.1781, 0.3239, 0.8366], ["P", "8f", 0.2271, 0.323, 0.5751]], "relaxed_in": "r²SCAN", "starting_structure": "a calculated one from the Materials Project"}, "values": {"electron_mass_mₑ": 0.8, "electron_masses_by_direction_mₑ": {"along b": 0.51, "at 6° from the normal to the bc plane": 0.71, "at 6° from c": 2.9}, "electron_density_of_states_mass_mₑ": 2.1, "effective_density_of_conduction_states_at_300_K_per_cm3": 7.8e+19, "conduction_bottom_at": "zone-boundary point k = (0.5, 0.5, −0.5)", "distance_to_the_next_conduction_band_eV": 0.61, "hole_mass_mₑ": 3.8, "hole_masses_by_direction_mₑ": {"along b": 1.8, "at 22° from a": 7.8, "at 22° from the normal to the ab plane": 11}, "hole_density_of_states_mass_mₑ": 4.9, "effective_density_of_valence_states_at_300_K_per_cm3": 2.7e+20, "valence_top_at": "Γ", "distance_to_the_next_valence_band_eV": 0.0}, "ground_state": {"method": "r²SCAN", "program": "dft", "energy_above_hull_meV_per_atom": 11, "magnetic_order": "none"}, "notes_on_the_results": {"notes": ["The gap of these bands, 0.25 eV, is well under HSE06's with spin–orbit coupling, 0.75, but HSE06 can overstate the gaps of such compounds, so either may be the nearer.", "The remaining notes are on the crystal's structure and ground state.", "In r²SCAN, a gap as narrow as this crystal's is often half the real one, or less."], "on_the_method": {"known_error": "We have no test on bands as narrow as its holes', whose masses depend strongly on the functional, and whose real carriers often hop as small polarons."}}, "run_times": {"this_property": ["r²SCAN single point with band energies, 6 runs (30 atoms, 60 k-points): from 12 s (bands at 36 k-points) to 39 s (bands at 320 k-points) on 16 vCPUs (AMD EPYC), summing to 2.8 min.", "BoltzTraP2, band interpolation and Boltzmann transport (30 atoms, 7 bands, 538 irreducible k-points): 16 s on 4 vCPUs (AMD EPYC).", "Together these used 46 vCPU-minutes."]}}